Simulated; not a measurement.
{"property": "capture of carriers at a defect's level", "host": "silicon", "formula": "Si", "space_group": "Fd-3m", "defect": "S on a site of Si next to Se on a site of Si", "symbol": "S_Si–Se_Si", "level": "(+1/0)", "series": ["Capture at the levels of S_Si–Se_Si in silicon", "Capture at the (+1/0) level of S_Si in silicon, alone and with a neighbouring defect", "Capture at the (+1/0) level of Se_Si in silicon, alone and with a neighbouring defect"], "method": "Every value is calculated by DFT, and not measured, in our plane-wave PAW DFT code. Each is under its method's name: the screened hybrid HSE06; DD-r²SCAN, which is r²SCAN with a share of 1/ε∞ = 0.089 of unscreened exact exchange; the middle-range hybrid HISS; or plain r²SCAN, whose gap is too narrow. The cell has 216 sites, on r²SCAN's lattice, with a shifted 2×2×2 k-mesh and smooth cutoffs centred on 300 eV (HSE06 and HISS) and 450 eV (DD-r²SCAN and r²SCAN). Each charge's start came from a search of many sites, shapes and spins in r²SCAN and HSE06, on an earlier build. HSE06 relaxed those starts. To find two states that a downhill path joins, one charge's structure is then given the other charge and relaxed. Each method relaxed both states at those spins, and followed each along the line through the minima, with closed shells kept unpolarised. Lower electronic states were searched for at both minima's structures, and not at the other points. The points take a looser SCF tolerance than the default, which moved a test's energy by under 0.2 meV. Where the carrier leaves its orbital on the defect, the difference of the two curves is extended as a straight line. Levels have Kumagai and Oba's correction (Phys. Rev. B 89, 195205), and count from that method's own band edges. Cross-sections follow Alkauskas, Yan and Van de Walle (Phys. Rev. B 90, 075202), on each method's anharmonic curves. All take HSE06's electron–phonon coupling with the bands within 26 meV of the edge, uncorrected for the cell's charge, and a point charge's Sommerfeld factor at HSE06's harmonic mean mass. That analysis is by our own code. There is no spin–orbit coupling, dispersion term, vibrational entropy or narrowing of the gap by vibrations.", "lab_check": {"result": "This kind missed most of the marks that were set before it was compared with measurements. Only its levels passed. The figures are HSE06's, mostly for Si, Ge and GaN, and no gate oxide or silicon nitride was checked.", "levels": "Passed in HSE06 and DD-r²SCAN, and missed in the other two. 55 of 57 were found, and missed by 0.13 eV on average (10% of the gap), and by up to 0.67. DD-r²SCAN's missed by 0.13, HISS's by 0.18 and r²SCAN's by 0.28. Differences within a host missed by 0.14 eV, which is 90% of their mean size, though those over 0.2 eV had the right sign in 93% of pairs. The only three in oxides (Ga₂O₃ and ZnO) were all about 0.4 eV too shallow (34 to 71% of their depth). HSE06's gaps of GaN and AlN are 8% too narrow, and the other hybrids' 5 to 16% too wide. Oxides' gaps may be further off.", "relaxation_energies": "Missed. 20 were too large by 0.17 eV on average (53% of the measured mean), as an offset and not a factor, and the other hybrids' were larger still. In GaN about 0.07 eV of that comes from how the measured ones are defined. Changes within a host were good to 28%, and those over 0.1 eV had the right sign in 96% of pairs. Ten phonon energies were 37% too low, largely as they leave out the ions beyond the cell.", "light": "Missed. All 16 energies were too low, by 0.45 eV on average (17%; DD-r²SCAN's missed by 12% and HISS's by 11%) and by up to 1.3 in ZnO, though changes over 0.2 eV within a host all had the right sign. Ten widths in GaN were within 11% on average, but their order was unreliable.", "cross_sections": "Missed badly. 30 of 44 got a value. The 16 that release under three times their relaxation energy were off by a median factor of 10, and by up to 10⁵. The other 14 were off by a median factor of about 6,000, and by up to 10¹⁰ or more, nearly all too low, as were all 7 at attractive centres.", "barriers": "Missed. The cross-sections' own had a value for only 11, which missed by 0.02 eV on average, or as much as their size. Of the 16 classical barriers on the curves, 8 were under 0.1 eV, and the rest were 0.12 to 2.3 eV. So a high barrier or a small cross-section here doesn't show that the real capture is slow."}, "known_error": "A random sample, of 69 levels of 25 defects, was repeated in HSE06 in a cell about twice as large, at one k-point. In gaps over 2 eV the levels moved by 0.3% of the gap on average, the relaxation energies by 1.5% of their mean and the barriers by 5% of theirs. In narrower gaps those were 1.3%, 7% and 27%, the last mostly in a few cases. Cross-sections typically moved under twofold, but at worst by over 10⁵ (in Ge). By the later, fuller set of those repeats, about one in nine distances between the minima, and one in seven Huang–Rhys factors, moved by 10% or more. Searching 26 crossings in all coordinates changed their barriers by about 20% of their mean, and lowered 5 by over 0.1 eV. In a small cell, VASP's HSE06 repeated 172 sums of the two relaxation energies to 0.3% of their mean in the wider gaps, and to 0.5% in the narrower. In one more it ended in another electronic state, and was 55% higher. A barrier that rests on an extended curve is rough. Searching 61 defects again, with three times the random moves, found a lower state at 7 of their 183 stable charges (4%).", "definitions": "Q is the mass-weighted distance along the straight line from the higher charge's minimum (x = 0) to the lower's (x = 1). A charge's relaxation energy is its energy at the other's structure above its own minimum. Its phonon energy is from the cell's curvature along Q about that minimum, and its Huang–Rhys factor counts the phonons in its relaxation. A barrier on the curves is the least classical energy at which the two states meet, with the carrier at its band's edge. Tunnelling or a crossing off the line can make a real activation energy far lower, and a repulsive centre's field adds to it. Marcus's is (released − λ)²/4λ, for the mean relaxation energy λ, where the two are within twofold. A capture is inverted if it releases more than the final charge's relaxation energy. Light's energies are vertical ones, between the level and that band's edge. They're given where they lie in the gap and both charges keep the carrier on the defect, and don't show that it glows. A width is at half height, for a Gaussian. It takes one vibration along the line for all those in the cell, and so is narrower than they would give wherever soft and stiff ones both take part. A cross-section is for direct capture by many phonons alone, into one final structure, and is the coefficient over √(3kT/m), with the density-of-states mass. It leaves out capture through excited or hydrogen-like states, other vibrations, Auger capture and light, so a real one can be far larger. The carrier is taken to be in its band, though many oxides trap holes by themselves. A host's atom between the sites, with an empty site beside it, has sometimes just swung aside by about 1 Å, with its bonds whole. A small v is a vacancy.", "notes_with_values_in_HSE06_unless_they_name_another_method": ["Some of these results are doubtful; see the notes after them."], "band_gap_eV": {"HSE06": 1.14, "DD-r²SCAN": 1.15, "HISS": 1.42, "r²SCAN": 0.77}, "level_above_valence_band_eV": {"HSE06": 1.02, "DD-r²SCAN": 0.97, "HISS": 1.31, "r²SCAN": 0.67}, "distance_between_the_minima_u½Å": {"HSE06": 0.47, "DD-r²SCAN": 0.5, "HISS": 0.42, "r²SCAN": 0.45}, "longest_move_of_an_atom_Å": {"HSE06": 0.02, "DD-r²SCAN": 0.02, "HISS": 0.02, "r²SCAN": 0.02}, "states": [{"charge": 1, "net_spin_μB": 1, "structure_in_HSE06": "One S lies 0.52 Å from a 4-fold site of Si, with 3 Si at 2.29 Å. One Se lies on a 4-fold site of Si, with 3 Si at 2.41 Å. Those two atoms are 3.15 Å apart.", "relaxation_energy_eV": {"HSE06": 0.01, "DD-r²SCAN": 0.02, "HISS": 0.01, "r²SCAN": 0.01}, "phonon_energy_meV": {"HSE06": 23, "DD-r²SCAN": 23, "HISS": 25, "r²SCAN": 23}, "Huang_Rhys_factor": {"HSE06": 0.62, "DD-r²SCAN": 0.69, "HISS": 0.53, "r²SCAN": 0.55}}, {"charge": 0, "net_spin_μB": 0, "structure_in_HSE06": "One S lies 0.51 Å from a 4-fold site of Si, with 3 Si at 2.30 Å. One Se lies on a 4-fold site of Si, with 3 Si at 2.41 Å. Those two atoms are 3.16 Å apart.", "relaxation_energy_eV": {"HSE06": 0.01, "DD-r²SCAN": 0.01, "HISS": 0.01, "r²SCAN": 0.01}, "phonon_energy_meV": {"HSE06": 22, "DD-r²SCAN": 22, "HISS": 24, "r²SCAN": 22}, "Huang_Rhys_factor": {"HSE06": 0.6, "DD-r²SCAN": 0.67, "HISS": 0.52, "r²SCAN": 0.53}}], "electron_capture": {"reaction": "S_Si–Se_Si(+1) + e⁻ → S_Si–Se_Si(0)", "centre": "attractive", "energy_released_eV": {"HSE06": 0.12, "DD-r²SCAN": 0.18, "HISS": 0.11, "r²SCAN": 0.1}, "barrier_rests_on_an_extended_curve_in": "HSE06, DD-r²SCAN, HISS and r²SCAN", "barrier_on_the_curves_eV": {"HSE06": 0.31, "DD-r²SCAN": 0.72, "HISS": 0.28, "r²SCAN": 0.26}, "Marcus's_barrier_eV": {"HSE06": 0.19, "DD-r²SCAN": 0.43, "HISS": 0.18, "r²SCAN": 0.17}, "emitted_light_eV": {"HSE06": 0.1, "DD-r²SCAN": 0.16, "HISS": 0.1, "r²SCAN": 0.09}, "its_width_at_0_K_eV": {"HSE06": 0.04, "DD-r²SCAN": 0.04, "HISS": 0.04, "r²SCAN": 0.04}, "absorbed_light_that_frees_the_carrier_eV": {"HSE06": 0.13, "DD-r²SCAN": 0.19, "HISS": 0.12, "r²SCAN": 0.11}, "doubts_on_the_cross_section": "In HSE06 the capture releases over three times its relaxation energy, where one vibration gives far too little, and other routes usually take over. An attractive centre often captures much faster through its hydrogen-like states.", "direct_multiphonon_cross_section_at_300_K_cm²": {"HSE06": 2.1e-15, "DD-r²SCAN": 2.1e-17, "HISS": 2.9e-15, "r²SCAN": 3.6e-15}, "its_range_among_the_hybrids_in_decades": 2.1, "in_HSE06": {"coupling_eV_per_u½Å": 0.026, "coupling_taken_at": "S_Si–Se_Si(+1)", "Sommerfeld_factor_at_300_K": 7.4, "coefficient_at_300_K_cm³_per_s": 4.4e-08, "cross_section_cm²": {"150 K": 1.4e-15, "450 K": 3.2e-15}, "its_activation_energy_near_300_K_eV": 0.02}}, "hole_capture": {"reaction": "S_Si–Se_Si(0) + h⁺ → S_Si–Se_Si(+1)", "centre": "neutral", "energy_released_eV": {"HSE06": 1.02, "DD-r²SCAN": 0.97, "HISS": 1.31, "r²SCAN": 0.67}, "barrier_on_the_curves_eV": {"HSE06": "over 2.5", "DD-r²SCAN": "over 2.5", "HISS": "over 2.5", "r²SCAN": "over 2.5"}, "Marcus's_barrier_eV": {"HSE06": "over 2.5", "DD-r²SCAN": "over 2.5", "HISS": "over 2.5", "r²SCAN": "over 2.5"}, "emitted_light_eV": {"HSE06": 1.01, "DD-r²SCAN": 0.95, "HISS": 1.3, "r²SCAN": 0.66}, "its_width_at_0_K_eV": {"HSE06": 0.04, "DD-r²SCAN": 0.05, "HISS": 0.04, "r²SCAN": 0.04}, "absorbed_light_that_frees_the_carrier_eV": {"HSE06": 1.04, "DD-r²SCAN": 0.99, "HISS": 1.32, "r²SCAN": 0.68}, "doubts_on_the_cross_section": "In HSE06 the capture releases over three times its relaxation energy, where one vibration gives far too little, and other routes usually take over.", "direct_multiphonon_cross_section_at_300_K_cm²": {"HSE06": "under 1e-24", "DD-r²SCAN": "under 1e-24", "HISS": "under 1e-24", "r²SCAN": "under 1e-24"}, "in_HSE06": {"coupling_eV_per_u½Å": 0.0044, "coupling_taken_at": "S_Si–Se_Si(+1)", "Sommerfeld_factor_at_300_K": 1.0}}, "agreement_between_methods": {"the_level_lies": {"in the gap's upper half": "HSE06, DD-r²SCAN, HISS and r²SCAN"}, "the_lower_barrier_on_the_curves_is": {"the electron's": "HSE06, DD-r²SCAN, HISS and r²SCAN"}, "the_electron's_capture_is": {"inverted": "HSE06, DD-r²SCAN, HISS and r²SCAN"}, "the_hole's_capture_is": {"inverted": "HSE06, DD-r²SCAN, HISS and r²SCAN"}, "range_of_λ_among_the_hybrids_as_percent_of_its_mean": 17}, "atoms_in_HSE06": {"orbital_that_takes_the_carrier": "By Löwdin's projections at x = 0.5 and one k-point, which can make like atoms differ, it has 6% on Si3 (mostly p) and 6% on Si1 (mostly p), and 25% on the half of the atoms that is furthest from the defect.", "bonds_and_near_distances_that_change_most_Å_from_+1_to_0": ["Si9–Si4 2.352 → 2.342", "Si12–Si5 2.351 → 2.342", "Si11–Si6 2.351 → 2.342", "Si7–Si6 2.351 → 2.342", "Si4–Si10 2.352 → 2.342", "Si8–Si5 2.352 → 2.342"], "columns": "atom | place at x = 0, in Å from the defect's middle | move to x = 1, in Å | moments at x = 0 and 1, in μB", "nearest_atoms": ["S1 | -0.91 -0.91 0.91 | 0.01 0.01 -0.01 | 0.03 0.00", "Se1 | 0.91 0.91 -0.91 | 0.01 0.01 -0.01 | 0.03 0.00", "Si1 | -2.05 -2.05 -0.71 | 0.00 0.01 -0.01 | 0.05 0.00", "Si2 | 0.71 -2.05 2.05 | 0.02 0.01 -0.01 | 0.05 0.00", "Si3 | -2.05 0.72 2.05 | 0.01 0.01 -0.01 | 0.05 0.00", "Si4 | 2.23 2.23 0.61 | 0.00 0.00 0.02 | 0.04 0.00", "Si5 | 2.23 -0.61 -2.23 | 0.00 -0.02 0.00 | 0.04 0.00", "Si6 | -0.61 2.23 -2.23 | -0.02 0.00 0.00 | 0.04 0.00", "Si7 | -1.95 0.74 -3.47 | -0.01 0.00 0.00 | 0.01 0.00", "Si8 | 0.74 -1.95 -3.47 | 0.00 -0.01 0.00 | 0.01 0.00", "Si9 | 3.47 0.74 1.95 | 0.00 0.00 0.01 | 0.01 0.00", "Si10 | 0.74 3.47 1.95 | 0.00 0.00 0.01 | 0.01 0.00", "Si11 | -1.95 3.47 -0.74 | -0.01 0.00 0.00 | 0.01 0.00", "Si12 | 3.47 -1.95 -0.74 | 0.00 -0.01 0.00 | 0.01 0.00"]}, "curves_in_HSE06": {"columns": "x | Q in u½Å | the cell's energy in eV above its own minimum, of S_Si–Se_Si(+1) | of S_Si–Se_Si(0). Brackets mark a point that the curve leaves out, as one charge's electrons are changing their state there or before it, and a dash one that wasn't obtained.", "points": ["-13.59 | -6.45 | 2.593 | –", "-9.95 | -4.72 | 1.398 | (1.566)", "-6.48 | -3.08 | 0.598 | (0.736)", "-3.12 | -1.48 | 0.139 | 0.225", "0.00 | 0.00 | 0.000 | 0.013", "0.50 | 0.24 | 0.004 | 0.003", "1.00 | 0.47 | 0.014 | 0.000", "4.24 | 2.01 | 0.257 | 0.142", "7.64 | 3.63 | 0.834 | 0.604", "11.07 | 5.26 | 1.750 | 1.405", "14.64 | 6.95 | 3.061 | 2.606"]}, "host_crystal": {"primitive_cell_Å": ["0.0000 2.7221 -2.7221", "-2.7221 -2.7221 0.0000", "0.0000 2.7221 2.7221"], "supercell_matrix": [[-3, -6, -3], [-3, 0, 3], [-3, 0, -3]], "nearest_image_Å": 16.3, "means_over_directions_in_HSE06": {"optical_permittivity": 11.22, "static_permittivity": 11.2}, "masses_of_one_band_and_valley_in_HSE06": {"electron": {"density_of_states": 0.32, "harmonic_mean": 0.26}, "hole": {"density_of_states": 0.57, "harmonic_mean": 0.22}}}, "notes_on_the_results": {"notes_with_values_in_HSE06_unless_they_name_another_method": ["In HSE06, DD-r²SCAN, HISS and r²SCAN the carrier's orbital reaches across much of the cell, so its values may depend on the cell's size."]}, "run_times": ["HSE06 relaxation and search for lower electronic states in our DFT code, 3 runs (216 atoms): 30 to 46 s each on one H100.", "HSE06 in our DFT code: both charges' relaxations, the points of both curves, and the searches for lower electronic states (216 atoms): 264 s on one H100.", "HSE06 relaxation of the perfect supercell, and band edges in the primitive cell, in our DFT code (216 atoms): 23 s on one H200.", "HSE06 electron–phonon couplings with the band edges in our DFT code (216 atoms): 272 s on one H100.", "DD-r²SCAN in our DFT code: both charges' relaxations, the points of both curves, and the searches for lower electronic states (216 atoms): 644 s on one H100.", "DD-r²SCAN relaxation of the perfect supercell, and band edges in the primitive cell, in our DFT code (216 atoms): 22 s on one H200.", "HISS in our DFT code: both charges' relaxations, the points of both curves, and the searches for lower electronic states (216 atoms): 295 s on one H100.", "HISS relaxation of the perfect supercell, and band edges in the primitive cell, in our DFT code (216 atoms): 29 s on one H100.", "r²SCAN in our DFT code: both charges' relaxations, the points of both curves, and the searches for lower electronic states (216 atoms): 3,572 s on 32 vCPUs (AMD EPYC 9755).", "r²SCAN relaxation of the perfect supercell, and band edges in the primitive cell, in our DFT code (216 atoms): 46 s on 32 vCPUs (AMD EPYC)."]}